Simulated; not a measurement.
{"step": "HCOOH* → CHOH* + O*", "covered_by": "Br*, 7 in the cell, or 6.3 a nm²", "face": "Mo(321)", "about": "Part of a network of reactions for the thermal atomic layer deposition of Mo on itself. The slab was cut from the crystal at rev-vdW-DF2's lattice (a = 3.149 Å), and is 8.2 Å thick, with its lowest 45% of atoms held. It has narrow (110) terraces, between close-packed steps. In rev-vdW-DF2's tests of this slab with Cl, CO and an adatom, a finer k-mesh than the energies' moved an energy of adsorption by up to 0.02 eV (0.9%), a wider cell (where the site was the same) by 0.010 eV (0.5%), and more held layers by 0.007 eV (0.4%), where the percentages are of those energies' mean size.", "method": "Plane-wave PAW DFT in our DFT code. rev-vdW-DF2 made the structures and vibrations, from starts that learned potentials proposed, and r²SCAN+rVV10, optB88-vdW and RPBE are single points on those structures. optB88-vdW is close kin to rev-vdW-DF2, so their agreement shows little. RPBE has no dispersion, so it binds large fragments too weakly, to the slab and to each other. A star marks what is adsorbed. Energies are electronic, with no zero-point energy unless they say so. PET-MAD ran with D3 dispersion. The slab is Mo66, with its lowest 30 atoms held, in a cell of 1.11 nm² by 25 Å, with a dipole correction. Its k-mesh is 2×2 shifted for structures and 3×3 for energies, which are extrapolated from a Gaussian smearing of 0.2 eV. Each energy had a search for lower electronic states. rev-vdW-DF2's also tested for a magnet, and the other methods have spin only where it found one. In a bond or a structure the slab's atoms are marked (s) and the layer's (l), and z is from the slab's highest atom under the layer alone. Atoms count as bonded within 1.22 times the sum of their covalent radii plus 0.1 Å, and hollows of different stacking aren't told apart. Wavenumbers are with the slab held still, so by the reduced mass the stretch of a bond to one of its atoms is too low, by up to about half where that atom is much the lighter. The layer is held still too, so the stretch of a heavy atom's bond to one of its light atoms can be several times too low. The layer's copies are spectators, and whatever the equation names is added to them. Every structure has that same count, which stay whole on the slab but are arranged anew, and its energy is taken against the layer alone, as its own search arranged it, which needn't be the lowest way. What is added can squeeze the spectators into the rest of a small cell, which can cost more than on a wide face at this coverage. Only a metal atom that is added, bare or in a complex, may bond to spectators, and not if one of its ligands is their like. Any other bond to one counts as another species, and so as another step. Whether such a layer would form, or last at a process's temperature, isn't tested here. Each reactant and product is at its lowest found, in a cell of its own with the whole layer.", "the_layer_alone_in_rev-vdW-DF2": {"copies_by_their_bonds": {"Br to 3 Mo": 4, "Br to 2 Mo": 3}}, "search": "The learned potential PET-MAD began 18 scans and 40 guesses with the bonds half made, tried tops in 64 further arrangements of the spectators, and refined the lowest. DFT tried 3 of its lowest paths, and a lower one may exist. Moves between sites, of the spectators too, are taken to be faster than the step.", "known_errors": ["Against 15 barriers of small molecules on Ru, Rh, Ir and NiAl, derived from measurements (three are those of functionals that match molecular beams, one of them RPBE), the mean absolute error was 0.41 eV (46% of the mean size) in rev-vdW-DF2, 0.50 (55%) in r²SCAN+rVV10, 0.35 (39%) in optB88-vdW and 0.16 (18%) in RPBE. On average rev-vdW-DF2 put the 7 from the gas 0.56 eV (77%) too low, the 5 splittings on the surface 0.29 eV (31%) too low and the 3 recombinations 0.28 eV (22%) too high. In rev-vdW-DF2, 29 differences between them of over 0.2 eV (0.87 on average) were 58% off, and 86% had the right sign. So rev-vdW-DF2 missed our pass mark (0.2 eV and 25%, with differences under 50% off and 85% right in sign). RPBE met it. Trends between faces are barely tested. No measured case had a halogen, a precursor or a large ligand, or was on Mo or a silicide.", "That check is of clean faces. Among spectators only two values were checked, water's binding among O on Ru and CO's barrier to burning among O on Rh (with 0.44 of a layer, against the measured 0.5), and the mean absolute error was 0.18 eV (20% of the mean size) in rev-vdW-DF2, 0.33 (37%) in r²SCAN+rVV10, 0.18 (21%) in optB88-vdW and 0.27 (30%) in RPBE. These are too few for a pass.", "A lower arrangement may exist. A fragment that is no step's reactant has seldom had such a start.", "Of 161 random states and tops on covered faces, a search twice as long from another seed found one lower by over 0.1 eV for 29 (18%), by 1.12 eV at most, and only a higher one for 25. It found one for 1 of the 2 that had none.", "In 14 random cases with no spin in the narrower cells, VASP's r²SCAN+rVV10 gave the saddles' heights over their two ends within 0.008 eV of this program's on average (1.0% of their mean size), and 0.04 eV at worst."], "outcome": "The top is a saddle that was converged on DFT's forces, with a negative curvature along its mode. DFT relaxations from its two sides gave the structures before and after it. Those could stop at 0.05 eV/Å, so either may be a shelf and no true minimum.", "top_above_the_reactants_eV": {"covered": {"rev-vdW-DF2": 0.36, "r²SCAN+rVV10": 0.42, "optB88-vdW": 0.39, "RPBE": 0.38, "range": "0.06 eV, 15% of their mean size (0.06 eV without RPBE)"}, "clean": {"rev-vdW-DF2": 0.4, "r²SCAN+rVV10": 0.44, "optB88-vdW": 0.39, "RPBE": 0.89}}, "top_above_the_free_molecule_eV": {"covered": {"rev-vdW-DF2": -0.54, "r²SCAN+rVV10": -0.8, "optB88-vdW": -0.47, "RPBE": 0.8, "range": "1.60 eV, 245% of their mean size (0.33 eV without RPBE)", "signs": "differ, but only by RPBE's"}, "clean": {"rev-vdW-DF2": -1.36, "r²SCAN+rVV10": -1.6, "optB88-vdW": -1.37, "RPBE": -0.18}}, "top_above_the_products_eV": {"covered": {"rev-vdW-DF2": 1.6, "r²SCAN+rVV10": 1.65, "optB88-vdW": 1.64, "RPBE": 1.6, "range": "0.05 eV, 3% of their mean size (0.05 eV without RPBE)"}, "clean": {"rev-vdW-DF2": 1.51, "r²SCAN+rVV10": 1.57, "optB88-vdW": 1.49, "RPBE": 1.65}}, "reaction_energy_eV": {"covered": {"rev-vdW-DF2": -1.24, "r²SCAN+rVV10": -1.24, "optB88-vdW": -1.24, "RPBE": -1.22, "range": "0.02 eV, 2% of their mean size (0.00 eV without RPBE)", "signs": "agree"}, "clean": {"rev-vdW-DF2": -1.11, "r²SCAN+rVV10": -1.12, "optB88-vdW": -1.1, "RPBE": -0.76}}, "rise_of_the_top_from_the_clean_face_eV": {"rev-vdW-DF2": 0.82, "r²SCAN+rVV10": 0.81, "optB88-vdW": 0.89, "RPBE": 0.98, "range": "0.17 eV, 19% of their mean size (0.08 eV without RPBE)", "signs": "agree"}, "rates": {"about": "By transition-state theory, at kT/h over the highest in free energy of the top and the two sides, with no tunnelling, diffusion or count of equivalent paths. Where two fragments meet, a constant is per site, and is to be multiplied by both coverages. The adsorbate's atoms vibrate harmonically on a rigid slab, with imaginary modes and those under 50 cm⁻¹ raised to that, which understates the entropy of what is loosely bound. They leave out the layer's own vibrations and the entropy of its arrangements.", "°C": [200, 300, 400], "forward": {"rev-vdW-DF2_zero_point_change_to_the_top_eV": -0.06, "rev-vdW-DF2_prefactor_over_the_top_at_300_°C_per_s": "8.3e+12", "log10_rate_constant_per_s": {"rev-vdW-DF2": [9.7, 10.3, 10.7], "r²SCAN+rVV10": [9.1, 9.8, 10.3], "optB88-vdW": [9.4, 10.0, 10.5], "RPBE": [9.5, 10.2, 10.6], "range": [0.6, 0.5, 0.4], "range_without_RPBE": [0.6, 0.5, 0.4]}}, "backward": {"rev-vdW-DF2_zero_point_change_to_the_top_eV": -0.05, "rev-vdW-DF2_prefactor_over_the_top_at_300_°C_per_s": "1.0e+13", "log10_rate_constant_per_s": {"rev-vdW-DF2": [-3.6, -0.7, 1.4], "r²SCAN+rVV10": [-4.1, -1.1, 1.0], "optB88-vdW": [-4.0, -1.0, 1.2], "RPBE": [-3.6, -0.7, 1.4], "range": [0.5, 0.4, 0.4], "range_without_RPBE": [0.5, 0.4, 0.4]}}, "from_the_gas": {"about": "Of an ideal gas that is trapped at every collision, and then either leaves or takes this step, on 15 sites a nm². It assumes a free way to where the path begins, which may be a ready hole in the layer, so the real chance may be orders of magnitude lower.", "collisions_per_site_and_s_at_10_Pa": [12000.0, 11000.0, 10000.0], "log10_chance_per_collision_if_the_way_in_is_free": {"rev-vdW-DF2": [0.0, -0.2, -0.6], "r²SCAN+rVV10": [0.0, 0.0, 0.0], "optB88-vdW": [-0.1, -0.5, -1.0], "RPBE": [-13.1, -11.6, -10.5], "range": [13.1, 11.6, 10.5], "range_without_RPBE": [0.1, 0.5, 1.0]}}}, "in_rev-vdW-DF2": {"apart": {"HCOOH*": "O to 3 Mo; C to 2 Mo; O to 1 Mo", "CHOH*": "C to 3 Mo; O to 1 Mo", "O*": "O to 3 Mo"}, "along_the_path": {"before": {"eV_against_the_top_on_the_structures_mesh": -0.33, "parting_O1–C2_Å": 1.41, "bonded": "O to 3 Mo; C to 3 Mo; O to 1 Mo"}, "top": {"eV_against_the_top_on_the_structures_mesh": 0.0, "parting_O1–C2_Å": 1.78, "bonded": "O to 3 Mo; C to 3 Mo; O to 1 Mo"}, "after": {"eV_against_the_top_on_the_structures_mesh": -0.4, "parting_O1–C2_Å": 2.34, "bonded": "O to 3 Mo; C to 3 Mo; O to 1 Mo"}}, "at_the_top": {"bonds_to_the_slab_Å": {"O1–Mo(s)": [2.04, 2.09, 2.18], "C2–Mo(s)": [2.24, 2.29, 2.41], "O4–Mo(s)": [2.31]}, "own_bonds_Å": {"C2–H3": 1.12, "C2–O4": 1.4, "O4–H5": 1.0}, "bader_charge_e": -1.22, "bader_charges_e": {"O1": -0.98, "C2": 0.17, "H3": 0.09, "O4": -1.08, "H5": 0.58}, "work_function_eV": {"the_layer_alone": 4.72, "with_it": 4.8}, "wavenumbers_cm-1": "488i 184 224 254 318 350 449 488 573 959 985 1148 1188 2757 3114", "to_the_nearest_spectators_Å": ["H5–Br(l) 2.28", "H3–Br(l) 2.82", "O4–Br(l) 3.19"], "structure_Å": "O1 0.00 0.00 0.54; C2 1.28 1.24 0.48; H3 2.00 0.59 1.03; O4 0.75 2.25 1.30; H5 -0.20 2.05 1.55; Mo(s) 0.16 0.61 -1.55; Mo(s) -1.95 -0.03 -0.05; Mo(s) 0.30 -1.97 -0.09; Mo(s) 3.13 1.18 -0.86; Mo(s) 1.16 3.06 -0.82; Br(l) -2.29 1.37 2.15; Br(l) 4.30 1.89 2.00; Br(l) -0.06 5.31 1.70"}}, "notes": ["In RPBE the reactant lies above the free molecule at this structure, so barriers and rates from that state mean little there."], "doubts": ["The barrier to getting through the layer from the gas has no estimate here, and may be what limits this step."], "run_times": ["a search for a fragment's layers with the learned potential PET-MAD (80 atoms): 1,200 s on 16 vCPUs (AMD EPYC).", "anneals by molecular dynamics, and relaxations with a learned potential, and not DFT (73 atoms): 96 s on one shared H100.", "relaxations with a learned potential, and not DFT (73 atoms): 1 s on one shared H100.", "rev-vdW-DF2 relaxation of a slab in our DFT code, 5 runs (73 atoms): 66 to 207 s each on 16 vCPUs (AMD EPYC, Intel Xeon).", "rev-vdW-DF2 single point on a slab in our DFT code, with a search for lower electronic states, 3 runs (73 to 78 atoms): 28 to 1,003 s each on 16 vCPUs (AMD EPYC, Intel Xeon).", "a search for a fragment's poses with the learned potential PET-MAD (71 atoms): 361 s on 16 vCPUs (Intel Xeon).", "a search for a step's saddles with the learned potential PET-MAD, 2 runs (71 to 78 atoms): 638 to 715 s each on 16 vCPUs (Intel Xeon).", "a search for a fragment's poses among spectators with the learned potential PET-MAD (78 atoms): 412 s on 16 vCPUs (AMD EPYC).", "rev-vdW-DF2 search for a saddle and its ends in our DFT code, with the learned potential PET-MAD choosing the steps (78 atoms): 904 s on 16 vCPUs (Intel Xeon).", "r²SCAN+rVV10 single point on a slab in our DFT code, with a search for lower electronic states, 2 runs (73 to 78 atoms): 178 to 187 s each on 16 vCPUs (AMD EPYC).", "optB88-vdW single point on a slab in our DFT code, with a search for lower electronic states, 2 runs (73 to 78 atoms): 58 to 123 s each on 16 vCPUs (AMD EPYC, Intel Xeon).", "RPBE single point on a slab in our DFT code, with a search for lower electronic states, 2 runs (73 to 78 atoms): 48 to 49 s each on 16 vCPUs (AMD EPYC).", "rev-vdW-DF2 force constants of an adsorbate by finite differences in our DFT code (78 atoms): 669 s on 16 vCPUs (Intel Xeon)."]}